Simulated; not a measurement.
{"material": "amorphous Sb₁₁Te₈₉", "nominal_atomic_percent": {"Sb": 11.0, "Te": 89.0}, "how_its_cells_were_made": "A learned potential (a NEP) cooled 6 melts of about 100 atoms (starting temperature 1200 K) at 0.7 to 6.3 K/ps, under 0.3 GPa, and another, PET-MAD, annealed them. VASP, in r²SCAN+rVV10 without spin, then relaxed each glass's atoms and volume at 0 K. The melts were cooled under a load, which was chosen to bring six trial glasses near their measured densities. So fast a quench leaves more disorder than a real glass has, and the composition may really crystallise or unmix.", "remarks": ["Some of these results are doubtful; see the notes after them."], "cell": "Number 2 of 5. One cell's values scatter about the glass's.", "atoms_in_the_cell": {"Sb": 10, "Te": 88}, "structure": {"method": "A learned potential's quench, last relaxed in r²SCAN+rVV10 by our DFT code.", "cubic_cell_side_angstrom": 15.286, "positions_angstrom": {"Sb": [[1.44, 5.06, 6.17], [4.48, 2.99, 8.59], [14.65, 6.94, 3.07], [11.1, 14.48, 10.58], [13.33, 2.17, 14.73], [12.97, 3.7, 4.81], [13.62, 11.28, 11.42], [8.1, 5.82, 7.21], [8.73, 14.63, 1.94], [6.3, 10.56, 3.61]], "Te": [[5.65, 9.46, 6.35], [14.34, 6.97, 5.86], [11.4, 1.87, 7.97], [15.12, 12.77, 14.89], [10.37, 12.25, 2.18], [0.85, 0.52, 5.44], [10.91, 1.18, 2.0], [13.2, 15.11, 8.78], [3.23, 14.54, 15.25], [4.25, 5.1, 12.51], [6.11, 12.99, 5.16], [1.43, 9.19, 6.19], [2.4, 1.77, 1.03], [7.74, 2.7, 4.14], [4.27, 11.63, 14.69], [0.53, 10.69, 1.47], [1.27, 5.49, 12.4], [7.45, 12.75, 9.09], [1.13, 8.9, 9.68], [4.51, 14.1, 2.45], [0.76, 1.9, 14.04], [14.38, 11.63, 5.18], [1.94, 2.53, 9.82], [13.04, 9.76, 2.81], [5.19, 14.18, 9.77], [6.81, 2.48, 0.29], [12.87, 14.39, 12.9], [3.89, 2.34, 11.89], [5.84, 6.5, 3.43], [7.72, 2.89, 7.5], [9.15, 14.74, 8.16], [7.83, 2.6, 10.29], [12.58, 8.8, 0.05], [13.66, 5.12, 12.0], [1.73, 13.22, 10.97], [2.27, 8.6, 3.52], [1.57, 11.35, 12.94], [0.16, 8.47, 15.05], [6.32, 15.01, 13.69], [0.01, 2.84, 7.16], [4.86, 6.56, 6.01], [4.57, 5.96, 9.58], [10.8, 7.62, 10.75], [9.59, 2.31, 13.53], [3.44, 11.15, 6.77], [9.66, 11.25, 13.09], [6.63, 12.41, 1.13], [10.89, 5.36, 7.3], [5.07, 9.94, 9.99], [6.96, 5.26, 15.12], [10.6, 2.6, 10.82], [5.56, 8.22, 13.65], [1.22, 4.61, 3.33], [7.48, 5.97, 10.25], [3.54, 11.31, 2.85], [4.7, 0.18, 7.3], [12.21, 5.38, 2.58], [7.3, 8.76, 11.19], [3.38, 7.84, 0.29], [12.3, 11.65, 14.22], [4.02, 3.57, 5.83], [3.24, 5.06, 0.02], [9.4, 10.54, 4.86], [12.55, 11.29, 7.35], [9.78, 5.45, 15.02], [11.0, 11.59, 10.32], [11.49, 8.19, 7.51], [10.58, 8.39, 3.62], [3.29, 8.83, 11.81], [10.97, 1.63, 4.83], [13.55, 8.46, 10.86], [8.86, 10.53, 0.52], [8.42, 14.56, 4.89], [14.74, 2.22, 3.03], [12.4, 13.6, 4.85], [9.17, 14.85, 13.58], [8.92, 9.19, 7.41], [5.39, 2.65, 2.68], [5.86, 12.49, 12.49], [13.66, 2.13, 11.91], [0.86, 13.64, 3.23], [9.73, 7.72, 13.33], [13.62, 14.66, 2.47], [2.12, 14.36, 7.46], [8.37, 5.53, 3.97], [14.89, 12.2, 8.95], [1.44, 6.11, 9.59], [13.25, 5.13, 14.8]]}}, "density": {"method": "The volume that VASP's r²SCAN+rVV10 gave after the learned potential's quench.", "known_error": "It was about 4% under the measured density in 32 chalcogenide glasses and films.", "g_per_cm3": 5.79}, "thermal_conductivity": {"method": "Calculated by the harmonic theory of Allen and Feldman, in r²SCAN+rVV10 without spin, by our plane-wave PAW DFT code. That relaxed the cell's atoms again at its volume, to 0.003 eV/Å, and found its force constants by perturbation theory, at 300 eV and Γ. They were interpolated to 4×4×4 wavevectors. The long-ranged forces of the Born charges are left out in this cell, where the filled and empty levels at that k-point, which may be a defect's, lie within 0.5 eV, and the levels there are smeared by 0.05 eV. A mode's diffusivity sums its couplings to the others by the heat flux, and we gave that sum's delta function a Gaussian's standard deviation of 0.26 meV, which is four spacings of the lower half of the modes. The modes have Bose–Einstein statistics, and the structure is frozen at every temperature. Anharmonicity, the long free paths of sound waves, any electrons' heat and a film's interfaces are left out.", "known_error": "It usually reads low, and it failed its check on changes. For about 35 chalcogenide glasses and films at room temperature, it gave a median of about 0.75 of the measured value, and 0.6 to 1.15 for eight in ten. Most bulk selenides read about 0.7, as did Ge₂Sb₂Te₅, the best-measured film, while one laboratory's films and two Te-rich glasses mostly read high. It followed the changes among bulk Ge–Ga–Se glasses, but among like tellurides it did worse than assuming none. Other temperatures are unchecked, and many such glasses soften or crystallise below 600 K.", "cautions": ["Some of these results are doubtful; see the notes after them."], "at_300_k_w_per_m_k": 0.162, "along_x_y_and_z_at_300_k_w_per_m_k": [0.16, 0.146, 0.18], "by_temperature_w_per_m_k": {"100 K": 0.153, "150 K": 0.158, "200 K": 0.16, "250 K": 0.161, "300 K": 0.162, "400 K": 0.162, "500 K": 0.163, "600 K": 0.163}, "notes_on_the_results": {"cautions": ["In this cell, some interpolated modes away from Γ are imaginary, and are left out."]}}, "notes_on_the_results": {"remarks": ["4 of the 6 melts showed Bragg peaks at first, and ended amorphous only when cooled again, faster.", "1 of the 6 melts ended with crystallites or stacked layers, and is left out."]}, "run_times": ["r²SCAN+rVV10 relaxation, perturbation theory and Allen–Feldman sums in our DFT code (98 atoms): 3,133 s on 16 vCPUs (AMD EPYC)."]}